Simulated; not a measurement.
{"formula": "K2AgSbBr6", "space_group": "P2_1/c", "property": "Mössbauer parameters", "of": {"nucleus": "121Sb"}, "method": {"name": "r²SCAN+rVV10", "program": "dft", "known_error": "In our tests its isomer shifts missed 16 measured ones by 0.5 mm/s on average, and its quadrupole couplings missed 83 measured ones of various elements, three of them Sb's, by 10% in the median."}, "notes": ["The parameters are for atoms at rest. Velocities are for the γ ray of 37.13 keV. The coupling is eQVzz, for the ground level's tabulated quadrupole moment Q of −543 mb (Stone, IAEA, INDC(NDS)-0833, 2021).", "The isomer shift is against InSb, from the density at the nucleus by a straight line that is fitted to the measured shifts of 16 sites. In our tests that line put InSb itself at +0.47 mm/s, and not at zero. How well it ranks similar crystals hasn't been tested.", "Spin–orbit coupling is left out, which can move the gradients at and beside Sb. In our tests it moved some heavy elements' by next to nothing, and Bi's in Bi₂Se₃ by over half.", "The remaining notes are on the crystal's structure and ground state.", "r²SCAN+rVV10 puts Cu's and Ag's filled d levels too high, so such a compound's gap is typically 1 to 2 eV too narrow, and can close."], "caution": "The crystal's structure or ground state is in some doubt; see the notes after the results.", "structure": {"cell": {"a": 7.343, "b": 7.926, "c": 12.903, "beta": 123.78}, "sites": [["K", "4e", 0.2129, 0.0913, 0.7483], ["Ag", "2a", 0, 0, 0], ["Sb", "2d", 0.5, 0, 0.5], ["Br", "4e", 0.1339, 0.1893, 0.4488], ["Br", "4e", 0.2691, 0.6945, 0.4511], ["Br", "4e", 0.355, 0.0191, 0.2483]], "relaxed_in": "r²SCAN+rVV10", "starting_structure": "a calculated one from the Alexandria database"}, "values": {"sites": {"Sb": {"isomer_shift_mm_per_s": -9.5, "quadrupole_coupling_mm_per_s": -0.51, "Vzz_1e21_V_per_m2": 1.16, "asymmetry": 0.47, "Vzz_axis": "towards a neighbouring Br"}}}, "ground_state": {"method": "r²SCAN+rVV10", "program": "dft", "energy_above_hull_meV_per_atom": 0, "magnetic_order": "none"}, "notes_on_the_results": {"notes": ["By Löwdin's projections, Sb's valence shell holds 1.96 s and 2.14 p electrons, of which the p orbital along the axis of Vzz holds 0.71 electrons, and the two across it 0.72 each on average. These counts move charge from anions to cations, so they compare only between sites with like neighbours, and to about 0.03 electron. In our tests an imbalance of under 0.2 electron followed the gradient poorly. In a few test crystals an s electron was worth about −19 mm/s of shift, and a p electron +1.", "The remaining notes are on the crystal's structure and ground state.", "Learned potentials relaxed some other structures of this formula and put them higher, and DFT didn't calculate them, so one may still be lower."]}, "run_times": {"this_property": ["r²SCAN+rVV10 single point with electric field gradients (20 atoms, 72 k-points): 27 s on 16 vCPUs (Intel Xeon).", "r²SCAN+rVV10 single point (20 atoms, 72 k-points): 15 s on 16 vCPUs (AMD EPYC).", "Together these used 11 vCPU-minutes."]}}